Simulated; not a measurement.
{"formula": "Na2ZnGe2Se6", "space_group": "I4/mcm", "property": "the gap, split-off energies, and Rashba and valley splittings of an insulator", "method": {"name": "a study of the band edges with spin–orbit coupling, starting from the crystal as relaxed in r²SCAN+rVV10", "program": "dft", "settings": {"functional": "r2SCAN"}, "run_in": "r²SCAN with spin–orbit coupling", "as_run": ["The DFT code calculated the crystal again in r²SCAN with spin–orbit coupling, self-consistently and with no atom moved."], "in_general": "The DFT code finds the band edges self-consistently with spin–orbit coupling, on the ground state's structure. A Rashba or other linear coefficient is half the slope at which the spins' branches part, from where time reversal joins them. In r²SCAN, split-off energies lie typically 5% under the measurements in Carrier and Wei (arXiv:cond-mat/0403409). One giant Rashba splitting matches Sakano's photoemission (arXiv:1205.3005). The gaps are too narrow. The DFT code gives the levels and spins. Our own scripts take their differences and slopes, and take the crystal field out of a split-off energy by Hopfield's model."}, "notes": ["The DFT code calculated the crystal again in r²SCAN with spin–orbit coupling, self-consistently and with no atom moved.", "The crystal has an inversion, which with time reversal keeps every level twofold, so no band's spins are split."], "structure": {"cell": {"a": 7.745, "c": 18.72}, "sites": [["Na", "8f", 0, 0, 0.1163], ["Zn", "4b", 0, 0.5, 0.25], ["Ge", "8g", 0, 0.5, 0.0857], ["Se", "8h", 0.164, 0.664, 0], ["Se", "16l", 0.1691, 0.6691, 0.3379]], "relaxed_in": "r²SCAN+rVV10", "starting_structure": "a measured one from the Crystallography Open Database"}, "values": {"band_gap_with_spin–orbit_coupling_in_r²SCAN_in_eV": 1.62, "split-off_energy_of_the_valence_edge_in_r²SCAN_in_eV": null, "spin_splitting_at_the_valence_edge_in_r²SCAN_in_meV": 0, "linear_coefficient_of_the_valence_edge's_spin_splitting_in_r²SCAN_in_eV_Å": 0, "share_of_Rashba's_pattern_in_the_valence_edge's_spins_in_r²SCAN_in_%": 0, "share_of_the_valence_edge's_spins_on_one_axis_in_r²SCAN_in_%": null, "overall_share_of_the_valence_edge's_spins_on_one_axis_in_r²SCAN_in_%": null, "split-off_energy_of_the_conduction_edge_in_r²SCAN_in_eV": null, "spin_splitting_at_the_conduction_edge_in_r²SCAN_in_meV": 0, "linear_coefficient_of_the_conduction_edge's_spin_splitting_in_r²SCAN_in_eV_Å": 0, "share_of_Rashba's_pattern_in_the_conduction_edge's_spins_in_r²SCAN_in_%": 0, "share_of_the_conduction_edge's_spins_on_one_axis_in_r²SCAN_in_%": null, "overall_share_of_the_conduction_edge's_spins_on_one_axis_in_r²SCAN_in_%": null, "valley_splitting_of_the_valence_edge_in_r²SCAN_in_meV": 0}, "notes_on_the_results": {"notes": ["Band gap with the coupling: 1.62 eV, indirect, from a point near k = (0.21, 0.21, 0) to the zone-boundary point k = (0, 0, 1), against 1.64 eV without it. Here k is in the reciprocal axes of the conventional cell.", "Without the coupling, neither edge is a threefold level that lies clear of the other bands, so no split-off energy is given."]}, "run_times": {"this_calculation": ["r²SCAN single point, 2 runs (22 atoms): 15 s (3×3×3 k-mesh) and 26 s (75 k-points) on 4 vCPUs (AMD EPYC).", "r²SCAN single point with band energies, 2 runs (22 atoms, 3×3×3 k-mesh): 7 s (bands at 17 k-points) and 13 s (bands at 41 k-points) on 16 vCPUs (AMD EPYC).", "r²SCAN+SOC single point with band energies (22 atoms, 3×3×3 k-mesh, with a search for the band edges over many further k-points): 21 s on 16 vCPUs (AMD EPYC).", "Together these used 14 vCPU-minutes."]}}